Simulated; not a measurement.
{"subject": "Diffusion of Al in place of Co, with one Co vacancy, along the Σ3 (112)[1-10] symmetric tilt boundary of CoSi2 (fluorite)", "series": ["Vacancies, alone or with a guest, diffusing along the Σ3 (112)[1-10] symmetric tilt boundary of CoSi2 (fluorite), in which the moving element changes", "Diffusion of Al in place of Co, with one Co vacancy, along grain boundaries of CoSi2 (fluorite), in which the boundary changes"], "method": "Plane-wave PAW r²SCAN, at a cutoff of 510 eV, with no spin–orbit coupling, zero-point energy, tunnelling or entropy. The periodic cell has 198 sites and one defect, 9.2 Å from its images. Its size is fixed, as are the atoms at its second boundary, 12.1 Å away. The perfect crystal's cell has 96 sites, and meshes that are about as dense. A learned potential proposed the defect's forms and the hops between them, some of several atoms at once, within about 4.5 Å of the boundary. An optimiser of ours then relaxed on r²SCAN's forces the forms that might be lowest, and the forms and saddles of the lowest routes, aiming at 0.03 eV/Å, on 4 k-points and with a Gaussian smearing of 0.25 eV. Those runs had no spin. It passed by those of the host's hops that the potential, corrected by the case's DFT results, put about 0.3 eV or more under their route's top. For some lesser hop it found only a path that stays under the route's top, and no saddle. Hops in which atoms pass from site to site in a ring round the cell, or that take an antisite about half its width from the rest of the defect, were left out. Each relaxed hop was traced from end to end, in steps that move no atom by more than about 1 Å, so a short one may have no points but its ends and its top. No frequencies were calculated. Each energy is a single point on 24 k-points, with a search for lower electronic states, extrapolated from a smearing of 0.15 eV. There the program solves a few k-points and interpolates to the rest, and the search's trials take a coarser mesh. The other methods are such single points on r²SCAN's deciding structures, on 24 k-points, scaled to their own volume of CoSi2: PBEsol (390 eV, lengths × 0.9993) and RPBE (390 eV, lengths × 1.0144). Lengths, charges and moments are r²SCAN's. A route is a chain of hops that carries Al on without end, at least partly along the named direction, and its migration barrier is its highest point over that defect's lowest form. A guest and its vacancy or extra atom travel together, within about half the cell's width, so routes on which they part are left out. Of the host's atoms only Co was sent from site to site, so forms and routes with antisites weren't sought, though any that turned up count. They could raise or lower the barrier. Each migration barrier counts from the lowest state in its own cell, so where the boundary binds the mover it can have a higher one than the crystal and still carry more.", "known_errors": "In random cases without a gap, a second search, twice as hard and on another potential, changed the easiest direction's value by 0.03 eV on average (2% of the mean value), and by over 0.1 eV in 4 of 32, and the other direction's by 0.02 eV on average (1% of the mean value), and by over 0.1 eV in 3 of 32. In tests, mostly of metals' grain boundaries, a new search in a cell of about twice the area changed the easiest direction's value by 0.15 eV on average (8% of the mean value), and by over 0.1 eV in 7 of 12, and the other direction's by 0.13 eV on average (6% of the mean value), and by over 0.1 eV in 3 of 11. One ordered boundary or interface at 0 K isn't a real one, which is more disordered and has many routes. ", "lab_check": "Too few measurements could be compared to pass or fail our migration barriers in conducting compounds. The mean error of r²SCAN was 1.56 eV for 3 loosely measured activation energies of guests in films of TiN (205% of their size, with all of ours too high). Such measurements disagree widely, and a film may have open gaps between its grains.", "clean_boundary": {"method": "r²SCAN", "crystal": "fluorite", "sigma": 3, "disorientation_deg": 60.0, "energy_J_m2": 0.712, "excess_volume_A": 0.14, "roomiest_hole_radius_A": 2.33, "roomiest_hole_radius_in_the_bulk_A": 2.3, "repeat_in_coincidence_cells": 1, "found_by": "A search of 869 trials on interatomic potentials, ranked by the learned PET-MAD, varied the grains' slide, the boundary's number of atoms and its repeat, at the crystal's composition. r²SCAN relaxed the lowest candidates, and this is the lowest of those that ended soundly, or the simplest that ties with it."}, "doubts": ["Some of these results are doubtful; see the notes after them."], "in_the_perfect_crystal": [{"defect": "Al in place of Co, with one Co vacancy", "searched": {"PET-MAD": {"starts": 108, "forms": 57, "paths": 178}, "r²SCAN": {"forms": 3, "paths": 3}}, "forms": [{"form": "A", "Al": {"neighbours_A": {"Co": [2.35, 2.35], "Si": [2.49, 2.57, 2.57, 2.61, 2.72, 2.89, 2.89]}, "next_atom_beyond_those_A": 3.47, "Voronoi_volume_A3": 15.7, "from_the_nearest_Co_site_A": 2.07, "Bader_charge_e": 2.04}, "antisites": ["Al on Si, 2.3 Å from the empty site", "Si on Co, 3.8 Å from the empty site"], "element_of_the_empty_site": "Co", "emptiest_Co_site_before_it_was_emptied": {"neighbours_A": {"Si": [2.3, 2.3, 2.3, 2.3, 2.3, 2.3, 2.3, 2.3]}, "next_atom_beyond_those_A": 3.76, "Voronoi_volume_A3": 10.6}, "nearest_atom_to_that_site_now_A": 0.03, "Al_to_that_A": 2.47, "host_atoms_well_off_their_sites": 1, "over_the_lowest_form_eV": {"r²SCAN": 0.0}}, {"form": "B", "Al": {"neighbours_A": {"Si": [2.47, 2.47, 2.47, 2.48, 2.49, 2.49, 2.5, 2.5]}, "next_atom_beyond_those_A": 3.68, "Voronoi_volume_A3": 13.3, "from_the_nearest_Co_site_A": 0.04, "Bader_charge_e": 1.9}, "emptiest_Co_site_before_it_was_emptied": {"neighbours_A": {"Si": [2.3, 2.3, 2.3, 2.3, 2.3, 2.3, 2.3, 2.3]}, "next_atom_beyond_those_A": 3.76, "Voronoi_volume_A3": 10.6}, "nearest_atom_to_that_site_now_A": 2.03, "Al_to_that_A": 3.72, "over_the_lowest_form_eV": {"r²SCAN": 0.59}}, {"form": "C", "Al": {"neighbours_A": {"Co": [2.43, 2.45, 2.49], "Si": [2.44, 2.53, 2.53]}, "next_atom_beyond_those_A": 2.87, "Voronoi_volume_A3": 15.5, "from_the_nearest_Co_site_A": 1.88, "Bader_charge_e": 2.03}, "antisites": ["Al on Si, 2.3 Å from the empty site", "Co on Si, 2.3 Å from the empty site", "Si on Co, 3.8 Å from the empty site", "Si on Co, 3.8 Å from the empty site"], "element_of_the_empty_site": "Co", "emptiest_Co_site_before_it_was_emptied": {"neighbours_A": {"Si": [2.3, 2.3, 2.3, 2.3, 2.3, 2.3, 2.3, 2.3]}, "next_atom_beyond_those_A": 3.76, "Voronoi_volume_A3": 10.6}, "nearest_atom_to_that_site_now_A": 0.08, "Al_to_that_A": 2.5, "host_atoms_well_off_their_sites": 3, "over_the_lowest_form_eV": {"r²SCAN": 1.81}}], "main_hops": [{"hop": 1, "between_forms": ["B", "C"], "atoms_that_move_A": [["Co", 2.24], ["Si", 2.23], ["Si", 2.0], ["Al", 1.88]], "Al_at_the_top": {"neighbours_A": {"Co": [2.36], "Si": [2.41, 2.42, 2.43, 2.53, 2.55, 2.57, 2.66]}, "next_atom_beyond_those_A": 3.32, "Voronoi_volume_A3": 13.6, "Bader_charge_e": 1.92, "moment_muB": -0.0}, "top_over_its_two_ends_eV": {"r²SCAN": [2.11, 0.88]}, "top_over_the_lowest_form_eV": {"r²SCAN": 2.7}}], "lowest_route_in_any_direction": {"hops_in_a_repeat": 8, "repeat_A": 3.76, "highest_hop": 1, "migration_barrier_eV": {"r²SCAN": 2.7, "PBEsol": 2.6, "RPBE": 2.35}}}], "at_the_boundary": [{"defect": "Al in place of Co, with one Co vacancy", "searched": {"PET-MAD": {"starts": 563, "forms": 398, "paths": 786}, "r²SCAN": {"forms": 34, "paths": 16, "further_tops_looked_at": 9}}, "forms": [{"form": "A", "Al": {"height_A": 0.11, "neighbours_A": {"Co": [2.32, 2.44, 2.49], "Si": [2.44, 2.54, 2.58, 2.72, 2.74, 2.96]}, "next_atom_beyond_those_A": 3.12, "Voronoi_volume_A3": 14.8, "from_the_nearest_Co_site_A": 2.15, "Bader_charge_e": 2.08}, "antisites": ["Al on Si, 2.3 Å from the empty site", "Si on Co, 3.8 Å from the empty site"], "element_of_the_empty_site": "Co", "emptiest_Co_site_before_it_was_emptied": {"height_A": 1.15, "neighbours_A": {"Si": [2.26, 2.28, 2.29, 2.29, 2.31, 2.31, 2.31], "Co": [2.41]}, "next_atom_beyond_those_A": 3.0, "Voronoi_volume_A3": 10.6}, "nearest_atom_to_that_site_now_A": 0.11, "Al_to_that_A": 2.42, "host_atoms_well_off_their_sites": 1, "over_the_lowest_form_eV": {"r²SCAN": 0.0}}, {"form": "B", "Al": {"height_A": 2.1, "neighbours_A": {"Co": [2.35, 2.39], "Si": [2.47, 2.57, 2.59, 2.6, 2.65, 2.92, 2.94]}, "next_atom_beyond_those_A": 3.48, "Voronoi_volume_A3": 15.7, "from_the_nearest_Co_site_A": 2.06, "Bader_charge_e": 2.04}, "antisites": ["Al on Si, 2.3 Å from the empty site", "Si on Co, 3.8 Å from the empty site"], "element_of_the_empty_site": "Co", "emptiest_Co_site_before_it_was_emptied": {"height_A": 1.15, "neighbours_A": {"Si": [2.26, 2.28, 2.29, 2.29, 2.31, 2.31, 2.31], "Co": [2.41]}, "next_atom_beyond_those_A": 3.0, "Voronoi_volume_A3": 10.6}, "nearest_atom_to_that_site_now_A": 0.15, "Al_to_that_A": 2.46, "host_atoms_well_off_their_sites": 1, "over_the_lowest_form_eV": {"r²SCAN": 0.01}}, {"form": "C", "Al": {"height_A": 0.21, "neighbours_A": {"Co": [2.37, 2.41, 2.42, 2.46], "Si": [2.43, 2.52, 2.65, 2.7, 2.74, 2.92, 3.07]}, "next_atom_beyond_those_A": 3.42, "Voronoi_volume_A3": 13.8, "from_the_nearest_Co_site_A": 2.28, "Bader_charge_e": 2.13}, "antisites": ["Al on Si, 5.8 Å from the empty site", "Si on Co, 3.8 Å from the empty site"], "element_of_the_empty_site": "Co", "emptiest_Co_site_before_it_was_emptied": {"height_A": 1.15, "neighbours_A": {"Si": [2.26, 2.28, 2.29, 2.29, 2.31, 2.31, 2.31], "Co": [2.41]}, "next_atom_beyond_those_A": 3.0, "Voronoi_volume_A3": 10.6}, "nearest_atom_to_that_site_now_A": 2.15, "Al_to_that_A": 5.72, "host_atoms_well_off_their_sites": 1, "over_the_lowest_form_eV": {"r²SCAN": 0.01}}, {"form": "D", "Al": {"height_A": 2.21, "neighbours_A": {"Co": [2.33, 2.35, 2.37], "Si": [2.47, 2.55, 2.61, 2.61, 2.72, 2.83, 2.87]}, "next_atom_beyond_those_A": 3.59, "Voronoi_volume_A3": 14.3, "from_the_nearest_Co_site_A": 2.21, "Bader_charge_e": 2.17}, "antisites": ["Al on Si, 5.8 Å from the empty site", "Si on Co, 3.8 Å from the empty site"], "element_of_the_empty_site": "Co", "emptiest_Co_site_before_it_was_emptied": {"height_A": 1.15, "neighbours_A": {"Si": [2.26, 2.28, 2.29, 2.29, 2.31, 2.31, 2.31], "Co": [2.41]}, "next_atom_beyond_those_A": 3.0, "Voronoi_volume_A3": 10.6}, "nearest_atom_to_that_site_now_A": 2.15, "Al_to_that_A": 5.66, "host_atoms_well_off_their_sites": 1, "over_the_lowest_form_eV": {"r²SCAN": 0.14}}, {"form": "E", "Al": {"height_A": 3.16, "neighbours_A": {"Co": [2.36, 2.57, 2.62, 2.62, 2.69, 2.7], "Si": [2.42, 2.43, 2.47, 2.47, 2.51, 2.56, 2.56, 2.56]}, "next_atom_beyond_those_A": 4.24, "Voronoi_volume_A3": 10.8, "from_the_nearest_Co_site_A": 2.52, "Bader_charge_e": 2.37}, "emptiest_Co_site_before_it_was_emptied": {"height_A": 1.15, "neighbours_A": {"Si": [2.26, 2.28, 2.29, 2.29, 2.31, 2.31, 2.31], "Co": [2.41]}, "next_atom_beyond_those_A": 3.0, "Voronoi_volume_A3": 10.6}, "nearest_atom_to_that_site_now_A": 1.97, "Al_to_that_A": 4.53, "over_the_lowest_form_eV": {"r²SCAN": 0.97}}, {"form": "F", "Al": {"height_A": 0.2, "neighbours_A": {"Co": [2.28], "Si": [2.45, 2.62, 2.73, 2.82, 2.84]}, "next_atom_beyond_those_A": 3.09, "Voronoi_volume_A3": 19.1, "from_the_nearest_Co_site_A": 1.65, "Bader_charge_e": 1.76}, "antisites": ["Si on Co, 4.0 Å from the empty site"], "atoms_between_sites": ["Al"], "element_of_the_empty_site": "Co", "emptiest_Co_site_before_it_was_emptied": {"height_A": 2.0, "neighbours_A": {"Si": [2.22, 2.29, 2.29, 2.34, 2.34, 2.34, 2.34, 2.38]}, "next_atom_beyond_those_A": 3.71, "Voronoi_volume_A3": 10.8}, "nearest_atom_to_that_site_now_A": 0.16, "Al_to_that_A": 2.79, "host_atoms_well_off_their_sites": 1, "over_the_lowest_form_eV": {"r²SCAN": 1.16}}, {"form": "G", "Al": {"height_A": 0.08, "neighbours_A": {"Si": [2.51, 2.52, 2.53, 2.55, 2.56, 2.62, 2.67, 2.7]}, "next_atom_beyond_those_A": 3.3, "Voronoi_volume_A3": 15.8, "from_the_nearest_Co_site_A": 0.14, "Bader_charge_e": 1.8}, "emptiest_Co_site_before_it_was_emptied": {"height_A": 3.25, "neighbours_A": {"Si": [2.22, 2.29, 2.29, 2.3, 2.3, 2.32, 2.32, 2.34]}, "next_atom_beyond_those_A": 3.7, "Voronoi_volume_A3": 10.5}, "nearest_atom_to_that_site_now_A": 1.61, "Al_to_that_A": 3.79, "over_the_lowest_form_eV": {"r²SCAN": 1.6}}, {"form": "H", "Al": {"height_A": 0.21, "neighbours_A": {"Co": [2.23], "Si": [2.42, 2.54, 2.62, 2.71, 2.78]}, "next_atom_beyond_those_A": 3.07, "Voronoi_volume_A3": 18.7, "from_the_nearest_Co_site_A": 2.09, "Bader_charge_e": 1.88}, "antisites": ["Al on Si, 2.4 Å from the empty site", "Si on Co, 4.0 Å from the empty site"], "atoms_between_sites": ["Co"], "element_of_the_empty_site": "Co", "emptiest_Co_site_before_it_was_emptied": {"height_A": 3.25, "neighbours_A": {"Si": [2.22, 2.29, 2.29, 2.3, 2.3, 2.32, 2.32, 2.34]}, "next_atom_beyond_those_A": 3.7, "Voronoi_volume_A3": 10.5}, "nearest_atom_to_that_site_now_A": 1.95, "Al_to_that_A": 4.34, "host_atoms_well_off_their_sites": 2, "over_the_lowest_form_eV": {"r²SCAN": 2.68}}], "main_hops": [{"hop": 1, "between_forms": ["D", "E"], "atoms_that_move_A": [["Al", 2.09], ["Si", 1.99]], "Al_at_the_top": {"height_A": 2.74, "neighbours_A": {"Co": [2.31, 2.32, 2.34], "Si": [2.37, 2.41, 2.41, 2.58, 2.69, 2.81, 2.84]}, "next_atom_beyond_those_A": 3.14, "Voronoi_volume_A3": 12.0, "Bader_charge_e": 2.23}, "top_over_its_two_ends_eV": {"r²SCAN": [1.82, 0.99]}, "top_over_the_lowest_form_eV": {"r²SCAN": 1.96}}, {"hop": 2, "between_forms": ["H", "G"], "atoms_that_move_A": [["Si", 2.04], ["Al", 2.01], ["Co", 1.97]], "Al_at_the_top": {"height_A": 0.31, "neighbours_A": {"Si": [2.39, 2.48, 2.56, 2.66, 2.76, 2.78, 2.78], "Co": [2.73]}, "next_atom_beyond_those_A": 3.18, "Voronoi_volume_A3": 17.3, "Bader_charge_e": 1.81}, "top_over_its_two_ends_eV": {"r²SCAN": [1.37, 2.46]}, "top_over_the_lowest_form_eV": {"r²SCAN": 4.05}}, {"hop": 3, "between_forms": ["one that isn't listed", "one that isn't listed"], "atoms_that_move_A": [["Co", 2.47]], "Co_at_the_top": {"height_A": 0.54, "neighbours_A": {"Si": [2.15, 2.17, 2.28, 2.28], "Co": [2.44], "Al": [2.64]}, "next_atom_beyond_those_A": 2.87, "Voronoi_volume_A3": 13.5, "Bader_charge_e": -0.5, "moment_muB": 0.96}, "top_over_the_lowest_form_eV": {"r²SCAN": 4.16}}, {"hop": 4, "between_forms": ["F", "H"], "atoms_that_move_A": [["Co", 2.69]], "Co_at_the_top": {"height_A": 3.88, "neighbours_A": {"Si": [2.13, 2.14, 2.19, 2.25]}, "next_atom_beyond_those_A": 2.77, "Voronoi_volume_A3": 13.3, "Bader_charge_e": -0.71}, "top_over_its_two_ends_eV": {"r²SCAN": [3.07, 1.55]}, "top_over_the_lowest_form_eV": {"r²SCAN": 4.23}}], "lowest_route_along_[1-10]": {"hops_in_a_repeat": 11, "repeat_A": {"[1-10]": 3.76, "[11-1]": 0.0}, "highest_hop": 1, "migration_barrier_eV": {"r²SCAN": 1.96, "PBEsol": 1.81, "RPBE": 1.75}}, "lowest_route_along_[11-1]": {"hops_in_a_repeat": 23, "repeat_A": {"[1-10]": 0.0, "[11-1]": 9.21}, "highest_hop": 4, "migration_barrier_eV": {"r²SCAN": 4.23, "PBEsol": 4.01, "RPBE": 3.72}}}], "result": {"in the perfect crystal": {"migration_barrier_eV": {"r²SCAN": 2.7, "PBEsol": 2.6, "RPBE": 2.35}}, "along [1-10]": {"migration_barrier_eV": {"r²SCAN": 1.96, "PBEsol": 1.81, "RPBE": 1.75}}, "along [11-1]": {"migration_barrier_eV": {"r²SCAN": 4.23, "PBEsol": 4.01, "RPBE": 3.72}}, "segregation_energy_eV_negative_if_bound": {"r²SCAN": -1.29, "PBEsol": -1.28, "RPBE": -1.14}, "easiest_top_over_the_lowest_state_in_the_perfect_crystal_eV": {"r²SCAN": 0.67, "PBEsol": 0.53, "RPBE": 0.61}, "easiest_direction_less_the_perfect_crystal_eV": {"r²SCAN": -0.74, "PBEsol": -0.79, "RPBE": -0.59}, "agreement": "The methods agree on the sign. In r²SCAN, PBEsol and RPBE the migration barrier is lower along the boundary. They span 0.20 eV, or 25% of the largest.", "with_the_segregation_energy_counted": {"about": "That difference plus the segregation energy is the change in the activation energy of the flux that this defect carries, while it's dilute and in equilibrium with the perfect crystal. A strongly bound one soon fills its sites, and then gains less. Another defect may carry more.", "easiest_direction_less_the_perfect_crystal_eV": {"r²SCAN": -2.03, "PBEsol": -2.06, "RPBE": -1.74}, "agreement": "The methods agree on the sign. In r²SCAN, PBEsol and RPBE that flux has a lower activation energy along the boundary. They span 0.32 eV, or 16% of the largest."}, "log10_rates": {"about": "The common logarithm of (kT/h) exp(−E/kT), per second, with that migration barrier as E. The prefactor is assumed, and entropies and correlation are left out, so it may be off by a few powers of ten. It's for a defect that is already there.", "at_100_C": {"easiest direction": {"r²SCAN": -13.6, "PBEsol": -11.6, "RPBE": -10.7, "spread": 2.9}, "perfect crystal": {"r²SCAN": -23.6, "PBEsol": -22.2, "RPBE": -18.8, "spread": 4.8}}, "at_400_C": {"easiest direction": {"r²SCAN": -1.5, "PBEsol": -0.4, "RPBE": 0.0, "spread": 1.5}, "perfect crystal": {"r²SCAN": -7.1, "PBEsol": -6.3, "RPBE": -4.4, "spread": 2.7}}}}, "structures": {"of": "Al in place of Co, with one Co vacancy, at the boundary, relaxed in r²SCAN", "cell_A": [[11.276, 0.0, 0.0], [0.0, 9.2068, 0.0], [0.0, 0.0, 24.1439]], "boundary_at_z_A": 12.07, "symbols": "Si Si Si Si Si Si Si Si Si Si Si Si Si Si Si Si Si Si Co Co Co Co Co Co Co Co Co Si Si Si Si Si Si Si Si Si Si Si Si Si Si Si Si Si Si Si Si Si Si Si Si Si Si Si Si Si Si Si Si Si Si Si Si Si Si Si Si Si Si Si Si Si Si Si Si Si Si Si Si Si Si Si Si Si Si Si Si Si Si Si Si Si Si Si Si Si Si Si Si Si Si Si Si Si Si Si Si Si Si Si Si Si Si Si Si Si Si Si Si Si Si Si Si Si Si Si Si Si Si Si Si Si Si Si Si Si Si Si Si Si Si Co Co Co Co Co Co Co Co Co Co Co Co Co Co Co Co Co Co Co Co Co Co Co Co Co Co Co Co Co Co Co Co Co Co Co Co Co Co Co Co Co Co Co Co Co Co Co Co Co Co Co Co Co Co Co Al", "lowest_form_A": [[0.94, 2.66, 0.97], [0.94, 7.25, 1.17], [0.94, 2.05, 22.77], [0.94, 6.71, 22.86], [2.82, 5.31, 23.99], [2.82, 0.88, 24.14], [4.7, 2.66, 0.97], [4.7, 7.25, 1.17], [4.7, 2.05, 22.77], [4.7, 6.71, 22.86], [6.58, 5.31, 23.99], [6.58, 0.88, 24.14], [8.46, 2.66, 0.97], [8.46, 7.25, 1.17], [8.46, 2.05, 22.77], [8.46, 6.71, 22.86], [10.34, 5.31, 23.99], [10.34, 0.88, 24.14], [0.94, 4.94, 1.14], [0.94, 4.34, 22.95], [2.82, 7.7, 24.0], [4.7, 4.94, 1.14], [4.7, 4.34, 22.95], [6.58, 7.7, 24.0], [8.46, 4.94, 1.14], [8.46, 4.34, 22.95], [10.34, 7.7, 24.0], [2.82, 8.72, 2.09], [2.82, 4.17, 2.21], [0.94, 1.13, 3.19], [0.94, 5.71, 3.27], [2.82, 2.62, 4.25], [2.82, 7.25, 4.34], [0.94, 8.78, 5.41], [0.94, 4.17, 5.41], [2.82, 1.12, 6.46], [2.83, 5.71, 6.52], [0.94, 2.64, 7.53], [0.94, 7.25, 7.58], [2.82, 8.78, 8.64], [2.8, 4.18, 8.68], [0.93, 1.1, 9.69], [0.91, 5.67, 9.72], [2.8, 7.19, 10.67], [2.77, 2.55, 10.8], [0.95, 3.96, 11.91], [0.97, 8.4, 12.02], [2.8, 6.39, 12.94], [2.82, 1.9, 13.23], [0.92, 0.48, 14.16], [0.97, 5.07, 14.27], [2.81, 8.12, 15.27], [2.8, 3.52, 15.29], [0.94, 6.61, 16.32], [0.93, 1.97, 16.44], [2.81, 0.44, 17.49], [2.83, 5.04, 17.51], [0.94, 8.11, 18.52], [0.94, 3.51, 18.56], [2.82, 6.56, 19.6], [2.82, 1.96, 19.69], [0.94, 0.43, 20.73], [0.94, 5.04, 20.74], [2.82, 8.1, 21.72], [2.82, 3.57, 21.83], [6.58, 8.72, 2.09], [6.58, 4.17, 2.21], [4.7, 1.13, 3.2], [4.7, 5.71, 3.27], [6.57, 2.62, 4.25], [6.57, 7.24, 4.34], [4.7, 8.78, 5.41], [4.7, 4.18, 5.44], [6.57, 1.11, 6.45], [6.57, 5.71, 6.52], [4.69, 2.64, 7.55], [4.7, 7.24, 7.59], [6.57, 8.77, 8.64], [6.58, 4.17, 8.71], [4.69, 1.09, 9.7], [4.69, 5.62, 9.82], [6.58, 7.18, 10.68], [6.55, 2.5, 10.79], [6.6, 4.37, 13.19], [4.65, 8.39, 12.02], [6.57, 6.79, 13.02], [6.54, 1.92, 13.22], [4.68, 0.47, 14.18], [4.58, 5.08, 14.28], [6.56, 8.1, 15.27], [6.59, 3.45, 15.48], [4.7, 6.61, 16.33], [4.67, 1.95, 16.44], [6.58, 0.44, 17.49], [6.56, 5.04, 17.51], [4.7, 8.11, 18.52], [4.69, 3.51, 18.56], [6.58, 6.56, 19.6], [6.57, 1.96, 19.69], [4.7, 0.43, 20.73], [4.7, 5.04, 20.74], [6.58, 8.1, 21.72], [6.58, 3.57, 21.83], [10.34, 8.72, 2.09], [10.34, 4.17, 2.21], [8.45, 1.13, 3.19], [8.45, 5.71, 3.27], [10.33, 2.62, 4.25], [10.33, 7.24, 4.34], [8.45, 8.78, 5.41], [8.45, 4.18, 5.43], [10.33, 1.1, 6.44], [10.32, 5.71, 6.51], [8.45, 2.63, 7.54], [8.45, 7.24, 7.58], [10.33, 8.77, 8.63], [10.34, 4.16, 8.66], [8.45, 1.09, 9.68], [8.46, 5.64, 9.76], [10.34, 7.18, 10.69], [10.36, 2.5, 10.77], [8.56, 3.9, 11.84], [8.46, 8.42, 12.01], [10.35, 6.61, 13.02], [10.32, 2.0, 13.25], [8.46, 0.54, 14.16], [8.59, 5.13, 14.32], [10.36, 8.09, 15.25], [10.34, 3.5, 15.36], [8.45, 6.62, 16.34], [8.47, 1.96, 16.44], [10.34, 0.44, 17.5], [10.35, 5.03, 17.49], [8.46, 8.11, 18.52], [8.46, 3.51, 18.58], [10.34, 6.56, 19.6], [10.33, 1.96, 19.69], [8.46, 0.43, 20.73], [8.46, 5.03, 20.74], [10.34, 8.1, 21.72], [10.34, 3.58, 21.83], [2.82, 1.85, 2.0], [0.94, 8.05, 3.24], [2.82, 4.94, 4.35], [0.94, 1.88, 5.35], [2.82, 8.02, 6.5], [0.94, 4.95, 7.58], [2.81, 1.88, 8.64], [0.92, 8.03, 9.78], [0.94, 1.59, 11.99], [2.72, 4.94, 10.9], [0.99, 7.36, 14.04], [2.81, 1.21, 15.31], [0.97, 4.29, 16.39], [2.82, 7.35, 17.42], [0.94, 1.2, 18.6], [2.82, 4.25, 19.67], [0.94, 7.33, 20.69], [2.82, 1.17, 21.92], [6.58, 1.85, 2.0], [4.7, 8.05, 3.24], [6.57, 4.94, 4.35], [4.7, 1.88, 5.36], [6.57, 8.01, 6.5], [4.7, 4.94, 7.64], [6.57, 1.87, 8.63], [4.69, 7.99, 9.79], [6.63, 4.89, 10.98], [4.65, 1.51, 11.99], [4.64, 7.35, 14.05], [6.56, 1.18, 15.32], [4.69, 4.28, 16.36], [6.57, 7.34, 17.42], [4.69, 1.2, 18.6], [6.57, 4.26, 19.67], [4.7, 7.33, 20.69], [6.58, 1.17, 21.91], [10.34, 1.85, 2.0], [8.45, 8.05, 3.24], [10.33, 4.93, 4.34], [8.45, 1.88, 5.35], [10.33, 8.01, 6.5], [8.44, 4.94, 7.61], [10.33, 1.86, 8.61], [8.46, 8.01, 9.79], [10.35, 4.88, 10.85], [8.45, 1.58, 11.96], [10.38, 4.32, 13.25], [8.46, 7.42, 14.06], [10.34, 1.17, 15.32], [8.45, 4.29, 16.41], [10.34, 7.34, 17.42], [8.46, 1.2, 18.6], [10.34, 4.25, 19.66], [8.46, 7.33, 20.68], [10.34, 1.17, 21.91], [4.54, 3.95, 11.96]], "top_of_the_easiest_route_A": [[0.94, 2.66, 0.97], [0.94, 7.25, 1.17], [0.94, 2.05, 22.77], [0.94, 6.71, 22.86], [2.82, 5.31, 23.99], [2.82, 0.88, 24.14], [4.7, 2.66, 0.97], [4.7, 7.25, 1.17], [4.7, 2.05, 22.77], [4.7, 6.71, 22.86], [6.58, 5.31, 23.99], [6.58, 0.88, 24.14], [8.46, 2.66, 0.97], [8.46, 7.25, 1.17], [8.46, 2.05, 22.77], [8.46, 6.71, 22.86], [10.34, 5.31, 23.99], [10.34, 0.88, 24.14], [0.94, 4.94, 1.14], [0.94, 4.34, 22.95], [2.82, 7.7, 24.0], [4.7, 4.94, 1.14], [4.7, 4.34, 22.95], [6.58, 7.7, 24.0], [8.46, 4.94, 1.14], [8.46, 4.34, 22.95], [10.34, 7.7, 24.0], [2.81, 8.73, 2.09], [2.82, 4.18, 2.21], [0.94, 1.14, 3.2], [0.93, 5.72, 3.27], [2.81, 2.63, 4.26], [2.81, 7.26, 4.34], [0.93, 8.8, 5.4], [0.93, 4.19, 5.44], [2.81, 1.14, 6.49], [2.8, 5.73, 6.51], [0.93, 2.64, 7.56], [0.92, 7.25, 7.55], [2.8, 8.81, 8.63], [2.79, 4.2, 8.74], [0.92, 1.09, 9.71], [0.91, 5.65, 9.77], [2.79, 7.2, 10.62], [2.82, 2.58, 10.86], [0.82, 3.88, 11.87], [0.91, 8.39, 11.98], [2.94, 6.86, 12.92], [2.8, 1.8, 13.21], [0.94, 0.39, 14.18], [1.93, 4.9, 13.62], [2.87, 8.08, 15.24], [2.79, 3.47, 15.35], [1.06, 6.62, 16.44], [0.94, 1.92, 16.43], [2.84, 0.44, 17.49], [2.83, 5.02, 17.46], [0.96, 8.09, 18.53], [0.94, 3.48, 18.57], [2.84, 6.56, 19.6], [2.83, 1.96, 19.68], [0.95, 0.42, 20.74], [0.95, 5.03, 20.73], [2.83, 8.1, 21.71], [2.82, 3.57, 21.82], [6.57, 8.73, 2.09], [6.58, 4.18, 2.21], [4.69, 1.14, 3.21], [4.69, 5.72, 3.27], [6.56, 2.63, 4.26], [6.57, 7.25, 4.34], [4.68, 8.8, 5.41], [4.68, 4.2, 5.45], [6.56, 1.14, 6.49], [6.54, 5.72, 6.52], [4.68, 2.65, 7.57], [4.68, 7.26, 7.57], [6.55, 8.81, 8.63], [6.54, 4.2, 8.7], [4.68, 1.11, 9.77], [4.64, 5.66, 9.8], [6.56, 7.23, 10.65], [6.52, 2.61, 10.84], [4.69, 4.05, 12.0], [4.78, 8.53, 11.96], [6.6, 6.46, 12.93], [6.58, 1.96, 13.27], [4.74, 0.48, 14.19], [4.66, 5.07, 14.17], [6.61, 8.11, 15.25], [6.57, 3.52, 15.29], [4.74, 6.6, 16.29], [4.71, 1.94, 16.43], [6.59, 0.42, 17.49], [6.55, 5.02, 17.48], [4.74, 8.11, 18.52], [4.7, 3.51, 18.52], [6.59, 6.55, 19.59], [6.59, 1.95, 19.69], [4.7, 0.43, 20.73], [4.7, 5.03, 20.73], [6.59, 8.1, 21.72], [6.58, 3.57, 21.82], [10.33, 8.72, 2.09], [10.34, 4.18, 2.21], [8.45, 1.14, 3.2], [8.45, 5.72, 3.27], [10.33, 2.62, 4.26], [10.33, 7.25, 4.33], [8.44, 8.8, 5.41], [8.44, 4.18, 5.42], [10.32, 1.12, 6.46], [10.32, 5.72, 6.52], [8.43, 2.64, 7.56], [8.43, 7.26, 7.56], [10.31, 8.81, 8.61], [10.3, 4.18, 8.66], [8.43, 1.12, 9.76], [8.41, 5.68, 9.73], [10.31, 7.2, 10.57], [10.29, 2.52, 10.8], [8.32, 4.07, 11.81], [8.41, 8.47, 11.97], [10.27, 6.57, 12.8], [10.38, 1.87, 13.27], [8.45, 0.46, 14.16], [8.27, 5.04, 14.24], [10.33, 8.03, 15.22], [10.27, 3.27, 15.38], [8.46, 6.58, 16.3], [8.45, 1.92, 16.45], [10.35, 0.39, 17.53], [10.3, 4.98, 17.53], [8.48, 8.08, 18.52], [8.45, 3.48, 18.57], [10.35, 6.54, 19.6], [10.34, 1.94, 19.69], [8.46, 0.42, 20.74], [8.45, 5.02, 20.74], [10.34, 8.09, 21.72], [10.34, 3.57, 21.84], [2.82, 1.85, 2.0], [0.93, 8.05, 3.24], [2.81, 4.94, 4.35], [0.93, 1.89, 5.37], [2.8, 8.04, 6.49], [0.93, 4.95, 7.62], [2.8, 1.91, 8.7], [0.92, 8.01, 9.74], [2.75, 4.93, 11.04], [0.94, 1.53, 12.0], [0.98, 7.25, 14.01], [2.82, 1.17, 15.29], [0.9, 4.24, 16.4], [2.89, 7.35, 17.42], [0.95, 1.18, 18.59], [2.82, 4.25, 19.64], [0.95, 7.32, 20.68], [2.82, 1.17, 21.91], [6.57, 1.85, 2.0], [4.69, 8.06, 3.24], [6.56, 4.94, 4.35], [4.69, 1.9, 5.38], [6.56, 8.04, 6.49], [4.66, 4.96, 7.64], [6.55, 1.9, 8.69], [4.67, 8.01, 9.76], [6.52, 4.97, 10.93], [4.7, 1.68, 12.06], [4.78, 7.37, 14.01], [6.6, 1.2, 15.32], [4.69, 4.28, 16.28], [6.6, 7.33, 17.4], [4.71, 1.2, 18.59], [6.57, 4.25, 19.65], [4.71, 7.33, 20.69], [6.58, 1.17, 21.91], [10.33, 1.85, 2.0], [8.45, 8.05, 3.24], [10.33, 4.94, 4.35], [8.44, 1.89, 5.37], [10.32, 8.02, 6.48], [8.42, 4.95, 7.6], [10.32, 1.89, 8.64], [8.44, 8.03, 9.75], [10.3, 4.91, 10.87], [8.46, 1.72, 12.04], [10.03, 4.13, 13.18], [8.44, 7.35, 13.99], [10.35, 1.04, 15.34], [8.43, 4.26, 16.39], [10.36, 7.29, 17.4], [8.47, 1.18, 18.6], [10.34, 4.23, 19.67], [8.47, 7.32, 20.68], [10.34, 1.17, 21.92], [-0.29, 5.45, 14.81]]}, "notes_on_the_results": {"doubts": ["For Al in place of Co, with one Co vacancy, at the boundary: its lowest form has an atom on another element's site, and might come apart. Such forms weren't sought systematically, so other cells may have one that was missed. In r²SCAN, at the relaxations' settings, it lies 0.40 eV under the lowest relaxed form with none, from which its barriers would be that much lower. The relaxed hops of its routes don't pass that form, so its barriers assume equilibrium between the forms, and leaving it may take more.", "For Al in place of Co, with one Co vacancy, at the boundary: its route along [1-10] passes a form with an atom on another element's site, and such routes weren't sought systematically.", "For Al in place of Co, with one Co vacancy, at the boundary: its route along [11-1] passes a form with an atom on another element's site, and such routes weren't sought systematically.", "For Al in place of Co, with one Co vacancy, in the perfect crystal: its lowest form has an atom on another element's site, and might come apart. Such forms weren't sought systematically, so other cells may have one that was missed. In r²SCAN, at the relaxations' settings, it lies 0.58 eV under the lowest relaxed form with none, from which its barriers would be that much lower.", "For Al in place of Co, with one Co vacancy, in the perfect crystal: its route in any direction passes a form with an atom on another element's site, and such routes weren't sought systematically.", "For Al in place of Co, with one Co vacancy, in the perfect crystal: its highest hop in any direction moves 4 atoms at once, by 8.3 Å in all, in a cell only 10.6 Å wide, so its barrier may depend on that width."]}, "run_times": ["search for forms and paths on the learned potential PET-MAD (197 atoms): 28,089 s on 16 vCPUs (AMD EPYC 9755).", "r²SCAN relaxations of forms, paths and saddles in the DFT code, 14 runs (197 atoms): 23 to 180 s each on one H100.", "force constants on the learned potential PET-MAD, from which DFT's optimiser starts, 11 runs (197 atoms): 107 to 713 s each on 8 vCPUs (AMD EPYC 9755).", "search for forms and paths on the learned potential PET-MAD, 13 runs (95 to 197 atoms): 2 to 5,084 s each on 8 vCPUs (AMD EPYC, AMD EPYC 9755, Intel Xeon).", "r²SCAN single point, with a search for lower electronic states, in the DFT code, 14 runs (95 to 198 atoms): 40 to 79 s each on one H100.", "PBEsol stresses of the perfect crystal, for its lattice, in the DFT code (3 atoms): 6 s on 16 vCPUs (AMD EPYC).", "PBEsol single point, with a search for lower electronic states, in the DFT code, 4 runs (197 atoms): 23 to 27 s each on one H100.", "RPBE stresses of the perfect crystal, for its lattice, in the DFT code (3 atoms): 6 s on 16 vCPUs (AMD EPYC).", "RPBE single point, with a search for lower electronic states, in the DFT code, 4 runs (197 atoms): 24 to 41 s each on one H100.", "PBEsol single point, with a search for lower electronic states, in the DFT code (198 atoms): 27 s on one H200.", "RPBE single point, with a search for lower electronic states, in the DFT code (198 atoms): 28 s on one H200.", "r²SCAN relaxations of forms, paths and saddles in the DFT code, 5 runs (95 atoms): 149 to 954 s each on 8 vCPUs (AMD EPYC, AMD EPYC 9755, Intel Xeon).", "r²SCAN single point, with a search for lower electronic states, in the DFT code, 4 runs (95 to 96 atoms): 340 to 562 s each on 8 vCPUs (AMD EPYC, AMD EPYC 9755).", "r²SCAN single point, with a search for lower electronic states, in the DFT code, in which at least one calculation stopped for want of memory (95 atoms): 430 s on 8 vCPUs (AMD EPYC).", "PBEsol single point, with a search for lower electronic states, in the DFT code, 3 runs (95 to 96 atoms): 149 to 227 s each on 8 vCPUs (AMD EPYC, AMD EPYC 9755).", "RPBE single point, with a search for lower electronic states, in the DFT code, 3 runs (95 to 96 atoms): 137 to 293 s each on 8 vCPUs (AMD EPYC, AMD EPYC 9755)."]}